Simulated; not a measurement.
{"formula": "K3Np3SnS8", "space_group": "R-3m", "property": "electric field gradients and quadrupole couplings", "method": {"name": "r²SCAN+rVV10", "program": "dft", "known_error": "In our tests on 74 crystals, none a known magnet or with a U, 83 quadrupole couplings lay typically 10% from the measured ones, but small ones can be far off, and in four salts with nearly degenerate d orbitals Fe's Mössbauer splittings were mostly 1.6 to 3 times too large."}, "notes": ["The gradients are for atoms at rest. Vzz is the tensor's principal value of largest size. A coupling is the size of eQVzz/h, for the isotope's tabulated quadrupole moment Q (Stone, IAEA, INDC(NDS)-0833, 2021). A site's number counts its element's sites in the structure's order.", "Spin–orbit coupling is left out, which can move the gradients at and beside Np and Sn. In our tests it moved some heavy elements' by next to nothing, and Bi's in Bi₂Se₃ by over half.", "The gradients are those of the magnetic state, whose order, uneven filling of the orbitals or slight distortion can give a site a gradient or an asymmetry that the structure's symmetry forbids. Where it makes a site's atoms differ, the largest is given. An NQR line leaves out the hyperfine field of that order, which would split it.", "The remaining notes are on the crystal's structure and ground state.", "A partly filled 5f shell has several states in r²SCAN, and a calculation can end in one that is up to 0.1 eV per atom above the lowest, with another gap and another ranking of the magnetic orders.", "The ground state's moments on neptunium are the spins alone, without the orbital moments that spin–orbit coupling brings. The real moments on neptunium, and their order, may be quite different, or they may vanish.", "r²SCAN+rVV10 can give a metal moments that are too large, or that the real one lacks, and can choose the wrong order."], "caution": "Some of these results are doubtful; see the notes after them.", "structure": {"cell": {"a": 8.13, "c": 21.927}, "sites": [["K", "9d", 0.5, 0, 0.5], ["Np", "9e", 0.5, 0, 0], ["Sn", "3a", 0, 0, 0], ["S", "6c", 0, 0, 0.2647], ["S", "18h", 0.173, 0.827, 0.6012]], "relaxed_in": "r²SCAN+rVV10", "starting_structure": "a calculated one from the Alexandria database"}, "values": {"sites": {"K": {"Vzz_1e21_V_per_m2": -1.73, "asymmetry": 0.29, "Vzz_axis": "along c", "isotope": "39K", "quadrupole_coupling_size_MHz": 2.53, "highest_NQR_line_MHz": 1.28}, "Np": {"Vzz_1e21_V_per_m2": null}, "Sn": {"Vzz_1e21_V_per_m2": -0.58, "asymmetry": 0.0}, "S1": {"Vzz_1e21_V_per_m2": 0.61, "asymmetry": 0.0, "isotope": "33S", "quadrupole_coupling_size_MHz": 1.02, "highest_NQR_line_MHz": 0.511}, "S2": {"Vzz_1e21_V_per_m2": 7.51, "asymmetry": 0.08, "isotope": "33S", "quadrupole_coupling_size_MHz": 12.6, "highest_NQR_line_MHz": 6.31}}}, "ground_state": {"method": "r²SCAN+rVV10", "program": "dft", "energy_above_hull_meV_per_atom": 38, "magnetic_order": "ferromagnetic", "kind_of_order_is_decided_in_this_method": false}, "notes_on_the_results": {"notes": ["In 10²¹ V/m², Vzz comes out as +22.4 (asymmetry 0.57) at Np. That isn't given as a value, since the f shell may be partly filled, and this calculation can't be relied on for which of its orbitals are filled.", "At Sn, S1 and S2, a coarser mesh of k-points may change the gradient by up to a quarter, or by 0.04 × 10²¹ V/m² where it is small.", "The remaining notes are on the crystal's structure and ground state.", "The magnetic order is undecided, since the lowest states are too close to rank with confidence.", "The ground state's Fermi level lies about 0.7 eV below a gap of about 0.5 eV, with 2 holes between them for every 15 atoms. r²SCAN puts the filled 5f levels of neptunium too high and the empty ones too low, which can close a gap, and then makes its magnetic order unreliable.", "Spin–orbit coupling takes the ground state's density of states at the Fermi level from 0.32 to 0.42 per eV per atom."]}, "run_times": {"this_property": ["r²SCAN+rVV10 single point with electric field gradients, 2 runs (15 atoms, spin-polarised): 1.9 min (6×6×6 k-mesh) and 4.5 min (448 k-points) on 16 vCPUs."]}}